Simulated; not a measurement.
{"formula": "As2S5", "space_group": "C2/c", "property": "Seebeck coefficient against doping and temperature", "of": {"carriers": "electrons"}, "method": {"name": "Boltzmann equation at a constant relaxation time, on HSE06's bands with spin–orbit coupling, as our own script fitted them to its levels and r²SCAN's", "program": "The DFT code and BoltzTraP2 26.3.1", "known_error": "In our only tests with gaps over 1 eV in r²SCAN, on three oxides and TiCoSb, whose gaps reach 2.2 eV, it fell short of all 14 measured coefficients, typically by a third."}, "notes": ["BoltzTraP2 interpolated the bands from 371 k-points that symmetry leaves distinct, and misses further points near the edges by about 2 meV.", "Each mass is that of one parabolic band with as many electrons and the same conductivity or Seebeck coefficient.", "The values without an axis are for grains of all orientations side by side. In so low a symmetry the axes are the conductivity's principal ones, which are found anew at each doping and temperature.", "While one sign of carrier conducts, the coefficient depends on how the relaxation time changes with energy, and not on its length. The second set of values has scattering in proportion to the density of states, which in doped crystals missed measurements by more, nearly always falling short, and sometimes had the wrong sign.", "The highest power factor is sought among the dopings of 10¹⁷ to 10²¹ per cm³ that give the coefficient the carriers' own sign, and leave the Fermi level within 0.5 eV of the gap.", "Doping only moves the Fermi level in the static crystal's bands, which is crude at 10²¹ per cm³. Phonon drag and polarons are left out, and whether the crystal can be so doped or so heated isn't calculated.", "The remaining notes are on the crystal's structure and ground state.", "The gap in r²SCAN+rVV10 is typically 20 to 30% too narrow, by our tests."], "structure": {"cell": {"a": 14.224, "b": 8.616, "c": 6.201, "beta": 112.05}, "sites": [["As", "8f", 0.1263, 0.0888, 0.2716], ["S", "4e", 0, 0.9137, 0.25], ["S", "8f", 0.0399, 0.4197, 0.4195], ["S", "8f", 0.223, 0.077, 0.665]], "relaxed_in": "r²SCAN+rVV10", "starting_structure": "a calculated one from the Open Quantum Materials Database"}, "values": {"net_doping_per_cm3": [1e+18, 1e+19, 1e+20, 1e+21], "seebeck_coefficient_microvolt_per_K": {"300 K": [-544, -353, -200, -71], "600 K": [-683, -486, -294, -118], "900 K": [-732, -534, -337, -148]}, "seebeck_coefficient_with_scattering_by_density_of_states_microvolt_per_K": {"300 K": [-414, -220, -53, -67], "600 K": [-560, -363, -180, -85], "900 K": [-642, -445, -254, -107]}, "seebeck_coefficient_by_axis_microvolt_per_K": {"best conducting": {"300 K": [-534, -345, -209, -74], "600 K": [-697, -500, -306, -114], "900 K": [-735, -536, -338, -139]}, "second": {"300 K": [-500, -309, -222, -65], "600 K": [-670, -472, -278, -119], "900 K": [-723, -525, -330, -151]}, "third": {"300 K": [-637, -438, -152, -64], "600 K": [-653, -456, -270, -134], "900 K": [-735, -537, -344, -177]}}, "conductivity_over_relaxation_time_1e18_per_ohm_m_s": {"300 K": [0.04, 0.39, 3.2, 22], "600 K": [0.027, 0.26, 2.5, 22], "900 K": [0.023, 0.23, 2.2, 20]}, "conductivity_over_relaxation_time_by_axis_1e18_per_ohm_m_s": {"best conducting": {"300 K": [0.068, 0.65, 5.4, 47], "600 K": [0.047, 0.47, 4.7, 43], "900 K": [0.042, 0.42, 4.2, 38]}, "second": {"300 K": [0.031, 0.3, 2.1, 12], "600 K": [0.018, 0.18, 1.7, 12], "900 K": [0.014, 0.14, 1.4, 12]}, "third": {"300 K": [0.022, 0.22, 2.1, 8.6], "600 K": [0.015, 0.14, 1.3, 9.5], "900 K": [0.012, 0.12, 1.1, 10]}}, "fermi_level_above_the_conduction_band_bottom_eV": {"300 K": [-0.09, -0.03, 0.04, 0.15], "600 K": [-0.27, -0.15, -0.02, 0.14], "900 K": [-0.46, -0.28, -0.1, 0.12]}, "conductivity_mass_in_electron_masses": {"300 K": [0.7, 0.72, 0.88, 1.3], "600 K": [1.1, 1.1, 1.1, 1.3], "900 K": [1.2, 1.2, 1.3, 1.4]}, "seebeck_mass_in_electron_masses": {"300 K": [1.5, 1.6, 2.1, 2.4], "600 K": [2.2, 2.2, 2.2, 2.2], "900 K": [2.1, 2.1, 2.1, 2.0]}, "highest_power_factor_over_relaxation_time_1e10_W_per_m_K2_s": {"300 K": 17, "600 K": 33, "900 K": 45}, "doping_at_that_power_factor_per_cm3": {"300 K": 4e+20, "600 K": 5e+20, "900 K": 7e+20}, "seebeck_coefficient_at_that_power_factor_microvolt_per_K": {"300 K": -131, "600 K": -164, "900 K": -175}, "gap_of_these_bands_eV": 2.18}, "ground_state": {"method": "r²SCAN+rVV10", "program": "dft", "energy_above_hull_meV_per_atom": 67, "magnetic_order": "none"}, "notes_on_the_results": {"notes": ["The bands are r²SCAN's, corrected by a fit to HSE06's own levels at 36 k-points. Near the edges the fit misses a point that is left out of it by about 5 meV, on average.", "The bands have a gap of 2.18 eV, against a gap of 1.57 eV in r²SCAN with spin–orbit coupling.", "Within 0.3 eV of their bottom, the conduction bands have minima at the zone-boundary point k = (1, 0, 0) (one valley) and at Γ (one valley, 0.07 eV higher). Here k is in the reciprocal axes of the conventional cell. Valleys with a barrier of under 15 meV between them count as one."]}, "run_times": {"this_property": ["r²SCAN single point (14 atoms, 30 k-points): 8 s on 4 vCPUs (AMD EPYC).", "r²SCAN single point (14 atoms, 126 k-points): 7 s on 16 vCPUs (AMD EPYC).", "r²SCAN single point with band energies, 2 runs (14 atoms, 30 k-points): 7 s (bands at 41 k-points) and 9 s (bands at 77 k-points) on 16 vCPUs (AMD EPYC).", "r²SCAN+SOC single point with band energies, 8 runs (14 atoms, 30 k-points): from 11 s (bands at 6 k-points) to 46 s (bands at 88 k-points) on 16 vCPUs (AMD EPYC), summing to 4.0 min.", "Gaussian-process model of a hybrid's correction to the bands, 3 runs: 2 to 3 s each on 4 vCPUs (AMD EPYC), summing to 8 s.", "HSE06+SOC single point with band energies, 2 runs (14 atoms, 12 k-points, light settings): 1.9 min (bands at 12 k-points) and 2.2 min (bands at 18 k-points) on 16 vCPUs (AMD EPYC).", "BoltzTraP2, band interpolation and Boltzmann transport (14 atoms, 12 bands, 371 irreducible k-points): 5 s on 4 vCPUs (AMD EPYC).", "BoltzTraP2, band interpolation and search for valleys (14 atoms, 12 bands, 371 irreducible k-points): 3 s on 4 vCPUs (AMD EPYC).", "Together these used 2.3 vCPU-hours."]}}